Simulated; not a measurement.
{"formula": "NH4AlI4", "space_group": "I4_1/a", "property": "Bader charges", "method": {"name": "r²SCAN+rVV10, with Bader's analysis of the density", "program": "our DFT code", "known_error": "In our tests on over 100 crystals, our DFT code's and VASP's mean charges of an element differed by 0.01 e in the median, and by about 0.3 e at most, in perchlorates, where our DFT code's match a calculation with all the electrons."}, "notes": ["A Bader charge is not an oxidation state: in a salt it's usually smaller, and in an alloy it also counts how the atoms share the space.", "Our own script averages the atoms' charges, and gives any maximum of the density on a bond between two like atoms of a non-metal or metalloid to those atoms.", "The values leave out spin–orbit coupling.", "The remaining notes are on the crystal's structure and ground state.", "In a crystal of molecules, the gap in r²SCAN+rVV10 was typically 35 to 45% narrower than by G₀W₀ in our tests.", "With spin–orbit coupling a gap in r²SCAN+rVV10 is usually too narrow, so it needn't be nearer the real one than the gap without."], "values": {"mean_charges_e": {"N": -1.14, "H": 0.48, "Al": 2.2, "I": -0.74}, "mean_basin_volumes_Å3": {"N": 16.6, "H": 3.4, "Al": 6.7, "I": 53.9}}, "structure": {"origin_choice": 2, "cell": {"a": 7.556, "c": 18.01}, "sites": [["N", "4a", 0, 0.25, 0.125], ["H", "16f", 0.0801, 0.1716, 0.0925], ["Al", "4b", 0, 0.25, 0.625], ["I", "16f", 0.135, 0.4931, 0.7056]], "relaxed_in": "r²SCAN+rVV10", "starting_structure": "a calculated one, made by putting other elements into a structure from the Materials Project or the Crystallography Open Database and relaxing it with the learned potential PET-OMat"}, "ground_state": {"method": "r²SCAN+rVV10", "program": "our DFT code", "energy_above_hull_meV_per_atom": 0, "magnetic_order": "none"}, "run_times": {"this_property": ["Our DFT code, r²SCAN+rVV10 single point with Bader charges (20 atoms, 75 k-points): 19 s on 16 vCPUs (Intel Xeon)."]}}